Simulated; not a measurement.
{"material": "rutile TiO₂, as a (110) film at −0.5% biaxial strain", "wanted": "its permittivity, soft modes and gap, as a capacitor's dielectric", "series": ["rutile TiO₂, as a (110) film under biaxial strain: the strain changes", "rutile TiO₂, as a (hkl) film at −0.5% biaxial strain: the film's plane changes"], "method": "Plane-wave PAW DFT in VASP 6.6.1 (a patched build, r10), at 0 K and without spin, in a neutral periodic cell, Ti₈O₁₆. It has a cutoff of 600 eV, mostly the GW potentials, a correction for Pulay stress, and 16 k-points, moved a quarter of a step off Γ. The learned potential PET-MAD searched for distortions from 33 shaken starts, and PBEsol relaxed its lowest minimum. Each functional relaxed the atoms and the lattice itself, and went on downhill wherever a vibration at Γ was unstable, alone or with a strain, whose stiffness was taken from the learned potential. So only distortions with this cell's period were tried. The film is a bulk cell with no surfaces, which can stretch and shear out of its plane. Its strain is counted from the stress-free cell's lattice in the same functional, made tetragonal at its own volume, and is positive in tension. Force constants are by central differences: along all 69 directions in PBEsol, and along the soft and polar ones (16 in r²SCAN+rVV10 and 14 in the LDA) in the others, with PBEsol's between the rest. Optical permittivities and Born charges are by perturbation theory, which VASP doesn't have for meta-GGAs. So each permittivity that is labelled r²SCAN+rVV10 has that functional's structure and forces, but PBEsol's optical part and Born charges on that structure. For fields of 1 MV/cm, the atoms are relaxed at fixed strain under the field's forces on their zero-field Born charges, with the symmetry that the field leaves. Gaps are on a finer mesh through Γ. A hybrid's is for the r²SCAN+rVV10 structure, as PBEsol's gap there plus the hybrid's change from it on a coarse mesh. The dielectric-dependent hybrid is PBE0 with its share of exact exchange set to 1 over PBEsol's mean optical permittivity there.", "definitions": "Permittivities are relative and at fixed strain, for one domain with classical ions at 0 K, and have no part from moving walls, hopping defects or carriers. a, b and c are the conventional axes of the ideal rutile structure, as this cell deforms them. Where it shears them, values along a, b and c are along the three perpendicular directions that lie nearest to them. A mean is a third of the trace. A numerical range is for every force constant being 0.1 eV/Å² stiffer or softer, and a permittivity is given as over a value where a direction that carries a dipole is too flat to resolve. The permittivity between two fields is the change in electric displacement over the change in field, each applied to the relaxed cell. An axis's soft mode is the lowest transverse vibration that gives at least a tenth of the ions' permittivity along it, or else the one that gives most. Where several give about a tenth, a slight change in the forces can change which that is. Even with no strain, a film's plane can split equal vibrations, and so their share. A negative frequency is an imaginary one. A polar distortion is one that allows a polarisation which the ions on their ideal sites wouldn't, and may be only a dopant's off-centring. Shifts are from the nearest ideal sites, less the anions' mean shift. Their polarisation has no part from the electrons, and includes that of the atoms that move around a dopant or vacancy, which isn't ferroelectricity. Space groups hold within 0.012 Å, and coordinations are Hoppe's effective ones. A cell's framework is the bonds of the cations on Ti's sites, up to 1.3 times each one's mean length. The cell counts as its phase while it keeps most of the ideal framework's bonds, gains few others, and keeps roughly its shape, so it may be tilted, distorted, or rebuilt around a dopant.", "known_errors": ["Against measurements, where the first method is judged by marks that were set beforehand. In these checks alone, a cell with any polar distortion counts as having a 1/ε of 0, since none of the measured crystals is ferroelectric.", "1/ε of rutile, anatase, SnO₂ and GeO₂ at room temperature, in r²SCAN+rVV10, PBEsol and the LDA: 7 values are off by a mean 27%, 31% and 21%, or with signs −23%, −31% and −19% (mark 20%). That misses.", "1/ε of rutile, titanates and BaZrO₃ under 50 K, in r²SCAN+rVV10, PBEsol and the LDA: 6 values are off by a mean 32%, 49% and 31%, or with signs −27%, −49% and −2.7% (mark 20%). That misses.", "1/ε between undoped oxides or their axes, in r²SCAN+rVV10, PBEsol and the LDA: 20 changes are off by 23%, 24% and 26% of their mean size (mark 50%); the sign is right in 20, 20 and 20 of 20 (mark 80%). That passes. Scored again afterwards, with each polar cell's own permittivity: 20 changes are off by 24%, 26% and 26% of their mean size; the sign is right in 20, 19 and 20 of 20.", "Anatase's soft mode under strain, with no measurement on strained rutile, in r²SCAN+rVV10, PBEsol and the LDA: 3 changes are off by 113%, 121% and 62% of their mean size (mark 50%); the sign is right in 3, 3 and 3 of 3 (mark 100%). That misses.", "SrTiO₃'s permittivity between ±1 MV/cm at room temperature, from a fit that is probably extrapolated, and which of two directions in rutile a field lowers more, in r²SCAN+rVV10, PBEsol and the LDA: 1 value is off by 39%, 54% and 17%, or with signs 39%, 54% and 17% (mark 30%); the sign is right in 1, 1 and 1 of 1 (mark 100%). That misses.", "Undoped oxides' soft modes at room temperature, in r²SCAN+rVV10, PBEsol and the LDA: 11 values are off by a mean 17%, 27% and 15%, or with signs −14%, −27% and −9% (mark 15%). That misses.", "Lattice constants from rutile to RuO₂, IrO₂ and SnO₂, in r²SCAN+rVV10, PBEsol and the LDA: 6 changes are off by 10%, 17% and 16% of their mean size (mark 20%); the sign is right in 6, 6 and 6 of 6 (mark 100%). That passes.", "Undoped oxides' lattice constants at room temperature, in r²SCAN+rVV10, PBEsol and the LDA: 12 values are off by a mean 0.2%, 0.3% and 1.2%, or with signs −0.2%, −0.3% and −1.2% (mark 0.5%). That passes.", "Undoped oxides' optical permittivity, which for the first method is PBEsol's on its structure, in r²SCAN+rVV10, PBEsol and the LDA: 7 values are off by a mean 15%, 16% and 15%, or with signs 15%, 16% and 15% (mark 10%). That misses.", "Undoped oxides' gaps, mostly optical ones, in HSE06, the dielectric-dependent hybrid, r²SCAN+rVV10, PBEsol and the LDA: 18 values are off by a mean 8%, 6%, 29%, 42% and 40%, or with signs −2.6%, 3.0%, −29%, −42% and −40% (mark 10%); 11 changes are off by 38%, 20%, 38%, 48% and 43% of their mean size (mark 50%); the sign is right in 10, 11, 10, 9 and 10 of 11 (mark 80%). That passes.", "Undoped rutile TiO₂ is much too soft here. Its permittivity in r²SCAN+rVV10 is about 270 along a and 440 along c, against a measured 90 and 167 at room temperature, and 115 and 251 at 4 K (Samara and Peercy). So it probably turns polar too readily with strain or dopants. In PBEsol even the stress-free crystal distorts, by its vibration at (½, ½, ¼), which the real one doesn't.", "A ferroelectric cell's permittivity is that of one frozen domain. So a dopant or strain that makes it more polar can lower it here, and yet raise it at room temperature, by bringing the Curie point nearer. No such permittivity has a check against measurements.", "A finer k-mesh moved a soft mode's force constant by up to 0.1 eV/Å² in rutile, anatase and SrTiO₃, which is about 3% of a permittivity of 100, and 30% of one of 1,000. Equivalent axes can differ by as much. Four cases were repeated whole on finer meshes, which moved their gaps by under 1%.", "In the first 63 repeats in Quantum ESPRESSO, with other potentials, PBEsol's 1/ε differed by a median 3%. Soft crystals differed more: KTaO₃'s permittivity was about 330 here and 2,500 there, and BaO's 109 and 75.", "The learned potential slightly favours polar forms. Of the first 135 cells that were searched again from another seed, two ended lower, by 1 and 4 meV per formula unit. "], "doubts": ["Some of these results are doubtful; see the notes after them."], "static_permittivity_normal_to_the_film": {"r²SCAN+rVV10": 297, "PBEsol": 234, "LDA": 233}, "static_permittivity_along_a_b_c": {"r²SCAN+rVV10": [221, 221, 295], "PBEsol": [207, 207, 455], "LDA": [178, 178, 253]}, "mean_static_permittivity": {"r²SCAN+rVV10": 246, "PBEsol": 290, "LDA": 203}, "principal_static_permittivities": {"r²SCAN+rVV10": [146, 295, 297], "PBEsol": [180, 234, 455], "LDA": [123, 233, 253]}, "optical_permittivity_along_a_b_c": {"PBEsol on the r²SCAN+rVV10 structure": [7.37, 7.37, 8.8], "PBEsol": [7.25, 7.25, 8.75], "LDA": [7.42, 7.42, 8.83]}, "normal to the film": {"static_permittivity's_numerical_range": {"r²SCAN+rVV10": [275, 324], "PBEsol": [219, 251], "LDA": [219, 249]}, "permittivity_between_fields_of_±1_MV_per_cm": {"r²SCAN+rVV10": 211, "PBEsol": 254, "LDA": 178}, "polarisation_gained_in_each_field_uC_per_cm2": {"r²SCAN+rVV10": [18.6, 18.6], "PBEsol": [22.37, 22.37], "LDA": [15.71, 15.71]}, "energy_stored_in_each_field_J_per_cm3": {"r²SCAN+rVV10": [7.56, 7.56], "PBEsol": [8.59, 8.59], "LDA": [6.81, 6.81]}}, "soft_mode_along_a_b_c_per_cm": {"r²SCAN+rVV10": [104, 104, 91], "PBEsol": [113, 113, 79], "LDA": [117, 117, 99]}, "its_share_of_the_ions'_permittivity": {"r²SCAN+rVV10": [0.67, 0.67, 0.22], "PBEsol": [0.56, 0.56, 0.39], "LDA": [0.65, 0.65, 0.19]}, "the_cell's_lowest_and_highest_optical_vibration_per_cm": {"PBEsol": [-14, 803]}, "gap_eV": {"r²SCAN+rVV10": 2.23, "PBEsol": 1.88, "LDA": 1.85, "HSE06": 3.42, "dielectric-dependent hybrid": 3.02}, "dielectric-dependent_hybrid's_share_of_exact_exchange": 0.127, "space_group": {"r²SCAN+rVV10": "Imma", "PBEsol": "Imma", "LDA": "Cmmm"}, "a_b_c_A": {"r²SCAN+rVV10": [4.577, 4.577, 2.936], "PBEsol": [4.588, 4.588, 2.924], "LDA": [4.544, 4.544, 2.904]}, "angles_deg": {"r²SCAN+rVV10": [90.0, 90.0, 89.6], "PBEsol": [90.0, 90.0, 89.5], "LDA": [90.0, 90.0, 89.6]}, "volume_per_formula_unit_A3": {"r²SCAN+rVV10": 30.75, "PBEsol": 30.78, "LDA": 29.99}, "mean_polar_shift_of_Ti_along_a_b_c_A": {"r²SCAN+rVV10": [0.0, 0.0, 0.0], "PBEsol": [0.0, 0.0, 0.0], "LDA": [0.0, 0.0, 0.0]}, "saddles_that_it_left": {"PBEsol": ["Cmmm, with a vibration of 40i per cm, for a gain of 0.22 meV per formula unit"]}, "as_a_film": {"normal_along_a_b_c": [0.71, 0.71, 0.0], "mean_stress_in_the_plane_GPa": {"r²SCAN+rVV10": -3.3, "PBEsol": -2.8, "LDA": -3.3}, "energy_over_the_stress-free_cell_meV_per_formula_unit": {"r²SCAN+rVV10": 3.1, "PBEsol": 2.6, "LDA": 3.0}}, "what_explains_them_in_r²SCAN+rVV10": {"by_element": {"Ti": {"mean_bond_A": 1.948, "shortest_bond_A": 1.932, "coordination": 6.0, "largest_shift_A": 0.03, "mean_PBEsol_born_charge_along_a_b_c_e": [6.28, 6.28, 7.63]}, "O": {"largest_shift_A": 0.01, "mean_PBEsol_born_charge_along_a_b_c_e": [-3.14, -3.14, -3.81]}}, "framework's_bonds": {"ideal": 48, "lost": 0, "new": 0}, "valence_edge": {"over_the_mean_potential_at_the_oxygen_cores_eV": 122.79, "elements'_shares": {"O": 0.97}}, "conduction_edge": {"over_the_mean_potential_at_the_oxygen_cores_eV": 125.01, "elements'_shares": {"Ti": 0.96}}}, "changes": {"from": "rutile TiO₂, as a (110) film at 0% biaxial strain", "1000 over the static permittivity normal to the film": {"r²SCAN+rVV10": -0.3, "PBEsol": 0.9, "LDA": -0.8, "methods_agree_on_the_sign": "no"}, "1000 over the mean static permittivity": {"r²SCAN+rVV10": 1.0, "PBEsol": 1.5, "LDA": 0.8, "methods_agree_on_the_sign": "yes"}, "the permittivity between fields of ±1 MV/cm normal to the film": {"r²SCAN+rVV10": 18.0, "PBEsol": 29.0, "LDA": 15.0, "methods_agree_on_the_sign": "yes"}, "the gap, in eV": {"r²SCAN+rVV10": 0.02, "PBEsol": 0.01, "LDA": 0.01, "HSE06": 0.02, "dielectric-dependent hybrid": 0.02, "methods_agree_on_the_sign": "too close to tell"}}, "r²SCAN+rVV10_structure": {"cell_A": [[4.593, 4.593, 0.0], [4.561, -4.561, 0.0], [-4.577, -0.016, -5.872]], "fractional_positions": {"Ti": "0.3720 0.8750 0.7500; 0.1280 0.6250 0.2500; 0.8779 0.3750 0.7500; 0.2500 0.2500 0.5000; 0.6221 0.1250 0.2500; 0.9957 0.0000 0.0000; 0.7500 0.7500 0.5000; 0.5043 0.5000 0.0000", "O": "0.3750 0.1791 0.7500; 0.3750 0.5709 0.7500; 0.0539 0.7499 0.4997; 0.4461 0.7501 0.5003; 0.1250 0.3209 0.2500; 0.1250 0.9291 0.2500; 0.1963 0.5000 0.0000; 0.8750 0.0709 0.7500; 0.8750 0.6791 0.7500; 0.5541 0.2501 0.5003; 0.9459 0.2499 0.4997; 0.6250 0.4291 0.2500; 0.3037 0.0000 0.0000; 0.6956 0.0000 0.0000; 0.6250 0.8209 0.2500; 0.8044 0.5000 0.0000"}}, "notes_on_the_results": {"doubts": ["In r²SCAN+rVV10 and PBEsol a vibration is so flat that the space group, and the directions of any tilts or polarisation, aren't settled."]}, "run_times": ["a search with the learned potential PET-MAD, 2 runs (24 atoms): 63 to 72 s each on 16 vCPUs (AMD EPYC).", "PBEsol relaxation in VASP, 7 runs (24 atoms): 195 to 577 s each on 16 vCPUs (AMD EPYC, Intel Xeon).", "PBEsol forces on displaced atoms in VASP, 12 runs (24 atoms): 512 to 931 s each on 16 vCPUs (AMD EPYC, Intel Xeon).", "r²SCAN+rVV10 relaxation in VASP, 2 runs (24 atoms): 1,282 to 1,492 s each on 16 vCPUs (AMD EPYC, Intel Xeon).", "PBEsol permittivity and Born charges by perturbation theory in VASP, 3 runs (24 atoms): 907 to 1,226 s each on 16 vCPUs (AMD EPYC).", "r²SCAN+rVV10 forces on displaced atoms in VASP, 7 runs (24 atoms): 464 to 927 s each on 16 vCPUs (AMD EPYC, Intel Xeon).", "r²SCAN+rVV10 relaxation under constant forces in VASP, 2 runs (24 atoms): 893 to 1,334 s each on 16 vCPUs (AMD EPYC, Intel Xeon).", "r²SCAN+rVV10 levels on a fine mesh in VASP (24 atoms): 329 s on 16 vCPUs (Intel Xeon).", "PBEsol relaxation under constant forces in VASP (24 atoms): 720 s on 16 vCPUs (AMD EPYC).", "PBEsol levels on a fine mesh in VASP, 3 runs (24 atoms): 163 to 295 s each on 16 vCPUs (AMD EPYC, Intel Xeon).", "LDA relaxation in VASP, 2 runs (24 atoms): 584 to 877 s each on 16 vCPUs (AMD EPYC).", "LDA forces on displaced atoms in VASP, 2 runs (24 atoms): 286 to 631 s each on 16 vCPUs (AMD EPYC, Intel Xeon).", "LDA permittivity and Born charges by perturbation theory in VASP (24 atoms): 772 s on 16 vCPUs (AMD EPYC).", "LDA relaxation under constant forces in VASP (24 atoms): 274 s on 16 vCPUs (AMD EPYC).", "LDA levels on a fine mesh in VASP (24 atoms): 235 s on 16 vCPUs (AMD EPYC).", "HSE06 single point in VASP, 2 runs (24 atoms): 661 to 667 s each on 32 vCPUs (AMD EPYC).", "dielectric-dependent hybrid single point in VASP (24 atoms): 395 s on 32 vCPUs (AMD EPYC)."]}